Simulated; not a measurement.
{"formula": "Sr6GeO8", "space_group": "Fm-3m", "property": "electronic permittivity and Born charges", "method": {"name": "HSE06 perturbation theory, with the ions held, on the structure from r²SCAN", "program": "dft", "known_error": "In our tests of HSE06 on 19 crystals without moments, the electronic permittivity was typically 2% from the measured one, and at worst 35% too low."}, "notes": ["The indices and the reflectance, at normal incidence, hold well below the gap and above the vibrations, and the polarisability is by Clausius and Mossotti's relation.", "Tensors have x along a and y in the plane of a and b, and a Born tensor is that of the atom at its site's listed position, with a row for each direction of the field. An element's sites are numbered in the structure's order.", "The structure's stability wasn't tested in HSE06.", "The remaining notes are on the crystal's structure and ground state.", "The gap in r²SCAN is typically 20 to 30% too narrow, by our tests."], "structure": {"cell": {"a": 10.017}, "sites": [["Sr", "24d", 0, 0.25, 0.25], ["Ge", "4a", 0, 0, 0], ["O", "8c", 0.25, 0.25, 0.25], ["O", "24e", 0.1994, 0, 0]], "relaxed_in": "r²SCAN", "starting_structure": "a guess, made by putting other elements into a structure that a learned potential had relaxed, and scaling its cell"}, "values": {"electronic_permittivity": 3.22, "refractive_index": 1.79, "principal_refractive_indices": [1.794, 1.794, 1.794], "birefringence": 0.0, "reflectance_below_the_gap": 0.081, "electronic_polarisability_Å3_per_formula_unit": 25.5, "electronic_permittivity_tensor": [[3.22, 0, 0], [0, 3.22, 0], [0, 0, 3.22]], "born_charges_e": [{"site": "Sr", "mean": 2.4, "tensor": [[2.51, 0, 0], [0, 2.35, 0.72], [0, 0.72, 2.35]]}, {"site": "Ge", "mean": 3.81}, {"site": "O1", "mean": -2.38}, {"site": "O2", "mean": -2.25, "tensor": [[-2.43, 0, 0], [0, -2.15, 0], [0, 0, -2.15]]}]}, "ground_state": {"method": "r²SCAN", "program": "dft", "energy_above_hull_meV_per_atom": 143, "magnetic_order": "none"}, "run_times": {"this_property": ["HSE06 single point (15 atoms, 16 k-points): 7 s on 16 vCPUs (AMD EPYC).", "HSE06 DFPT permittivity and Born charges with their ground state (15 atoms, 16 k-points): 65 s on 16 vCPUs (AMD EPYC).", "Together these used 19 vCPU-minutes."]}}